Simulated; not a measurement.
{"formula": "Sr5Ag2F12", "space_group": "C2/m", "property": "Bader charges", "method": {"name": "r²SCAN, with Bader's analysis of the density", "program": "our DFT code", "known_error": "In our tests on over 100 crystals, our DFT code's and VASP's mean charges of an element differed by 0.01 e in the median, and by about 0.3 e at most, in perchlorates, where our DFT code's match a calculation with all the electrons."}, "notes": ["Sites are numbered by element in the order of the structure's list, and are given only where an element's atoms differ by 0.05 e or more.", "A Bader charge is not an oxidation state: in a salt it's usually smaller, and in an alloy it also counts how the atoms share the space.", "Our own script averages the atoms' charges, and gives any maximum of the density on a bond between two like atoms of a non-metal or metalloid to those atoms.", "The remaining notes are on the crystal's structure and ground state.", "r²SCAN puts Cu's and Ag's filled d levels too high, so such a compound's gap is typically 1 to 2 eV too narrow, and can close."], "structure": {"cell": {"a": 13.628, "b": 6.049, "c": 8.15, "beta": 107.98}, "sites": [["Ag", "4g", 0, 0.2253, 0], ["Sr", "2c", 0, 0, 0.5], ["Sr", "4i", 0.309, 0, 0.652], ["Sr", "4i", 0.3213, 0, 0.159], ["F", "4i", 0.0568, 0, 0.8018], ["F", "4i", 0.4943, 0, 0.7629], ["F", "8j", 0.1566, 0.2507, 0.5638], ["F", "8j", 0.183, 0.2694, 0.1023]], "relaxed_in": "r²SCAN", "starting_structure": "a calculated one from the Alexandria database"}, "values": {"mean_charges_e": {"Ag": 0.73, "Sr": 1.72, "F": -0.84}, "charges_of_unlike_sites_e": {"F1": -0.81, "F2": -0.83, "F3": -0.86, "F4": -0.83}, "mean_basin_volumes_Å3": {"Ag": 18.4, "Sr": 17.2, "F": 16.1}}, "ground_state": {"method": "r²SCAN", "program": "our DFT code", "energy_above_hull_meV_per_atom": 105, "magnetic_order": "none"}, "run_times": {"this_property": ["Our DFT code, r²SCAN single point with Bader charges (19 atoms, 135 k-points): 10 s on 16 vCPUs (AMD EPYC)."]}}